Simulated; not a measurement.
{"material": "amorphous Sn₆₃Ga₂₂Zn₁₅ oxide", "family": "amorphous oxide semiconductors", "design": {"base": "Sn", "second": "Ga", "second_percent": 22, "third": "Zn", "third_percent": 15, "fourth": null, "fourth_percent": 0}, "nominal_atomic_percent": {"Ga": 8.03, "O": 63.5, "Sn": 22.99, "Zn": 5.47}, "method": "One cell of this glass, which learned potentials quenched from the melt and DFT then relaxed. One cell's values scatter about the glass's. Springs kept the hot anions from pairing. So fast a quench leaves more disorder than a real glass has, and the composition may really crystallise or unmix. VASP then calculated the cells in r²SCAN+rVV10 at one k-point, without spin. A cell counts as relaxed if no force is over 0.15 eV/Å. A learned potential proposes how the ions follow a strain or a field, and directions in which it slides are pinned. That can leave one cell's modulus a fifth too high. The moduli are Voigt's averages, an upper bound. Neighbours are counted within 1.32 times the cation's usual distance to its three nearest anions, and their means are over the cations. The mean bond length averages each kind of bond's median. The formation energy is from the elements' crystals and molecules, whose runs had their own cutoff and k-meshes, with no correction. The electrons' responses are plain r²SCAN's. The spectrum is of independent electrons on a finer mesh, with the empty bands raised by HSE06's shift. Tauc's line is fitted where α is 30,000 to 200,000 per cm, and no gap is given where it ends well below the cells' lowest transitions. The index is at 633 nm, from ε∞ in a finite field, with that spectrum's dispersion.", "check_against_measurements": {"summary": "Against measurements on dense films and bulk glasses of oxides and oxynitrides, this method's mean error, and its root-mean-square error in a change, were: density 1% low and 5% (45 cases); Young's modulus 18% low and 21% (29 cases); index 1% high and 3% (34 cases); dielectric constant κ 3% low and 37% (76 cases); Tauc gap 13% low and 23% (31 cases, and 1 with no value). Over amorphous materials of all sorts, they were 1% high and 2% for 50 bond lengths, and 1% high and 13% for 53 coordination numbers. No formation energy or thermal conductivity was compared.", "properties": {"density": {"bar": "met", "least_change_taken_as_resolved": "12%"}, "Young's modulus": {"bar": "missed, with an error in a change of 21% (23% among films), against a bar of 11% and 64% for predicting no change", "least_change_taken_as_resolved": "26%"}, "refractive index": {"bar": "missed, with an error in a change of 4.1% among films, against a bar of 3.5% and 19% for predicting no change", "least_change_taken_as_resolved": "7%"}, "dielectric constant κ": {"bar": "missed, with an error in a change of 37% (45% among films), against a bar of 15% and 90% for predicting no change", "least_change_taken_as_resolved": "57%"}, "mean bond length": {"bar": "missed, with an error in a change of 2.7% among films, against a bar of 2% and 22% for predicting no change", "least_change_taken_as_resolved": "4%"}, "mean coordination number": {"bar": "missed, with an error in a change of 13% (15% among films), against a bar of 10% and 69% for predicting no change", "least_change_taken_as_resolved": "17%"}}}, "atoms_in_the_cell": {"Ga": 8, "O": 63, "Sn": 23, "Zn": 5}, "density_g_per_cm3": 6.245, "youngs_modulus_gpa": 114.205, "mean_coordination": 5.444, "mean_bond_length_angstrom": 2.032, "formation_energy_ev_per_atom": -1.774, "bulk_modulus_gpa": 91.688, "shear_modulus_gpa": 44.183, "failures": [], "structure_from_the_learned_potential": {"cubic_cell_side_angstrom": 10.744, "positions_angstrom": {"Ga": [[5.791, 9.505, 3.203], [6.544, 5.381, 9.756], [6.905, 2.668, 5.181], [1.215, 2.813, 3.254], [0.285, 9.238, 3.51], [9.746, 3.969, 5.525], [2.478, 3.273, 10.05], [1.52, 0.07, 9.653]], "O": [[6.917, 0.849, 5.519], [10.554, 2.726, 1.893], [1.388, 8.793, 9.607], [7.228, 2.843, 1.244], [7.182, 6.445, 3.389], [0.114, 2.619, 4.728], [3.936, 10.026, 2.859], [7.012, 7.347, 9.667], [3.773, 7.133, 1.074], [4.789, 1.858, 0.967], [9.084, 7.912, 1.349], [3.242, 3.016, 8.332], [9.092, 5.165, 1.271], [8.126, 1.272, 8.125], [9.208, 8.738, 9.703], [5.338, 5.537, 8.372], [6.498, 3.416, 9.256], [2.01, 1.671, 0.009], [7.136, 9.194, 4.681], [8.317, 5.29, 8.944], [8.016, 9.346, 7.722], [5.885, 10.066, 10.558], [6.332, 8.39, 1.763], [8.262, 6.728, 6.321], [6.095, 5.344, 0.808], [3.861, 7.99, 8.782], [5.382, 0.229, 7.998], [9.648, 10.665, 5.619], [3.151, 2.678, 3.268], [1.431, 0.91, 2.687], [2.725, 7.5, 5.978], [8.21, 0.039, 0.178], [2.098, 1.919, 6.272], [9.183, 4.731, 3.861], [6.77, 0.22, 2.676], [3.161, 10.233, 0.246], [10.474, 7.423, 3.969], [0.25, 0.327, 8.112], [9.651, 10.28, 2.833], [9.442, 3.176, 10.046], [8.346, 2.203, 3.906], [1.073, 4.199, 9.3], [5.988, 3.45, 3.811], [0.794, 6.333, 0.577], [2.626, 4.583, 5.513], [5.158, 5.664, 5.642], [10.461, 3.011, 7.193], [1.438, 9.772, 4.807], [1.267, 4.836, 3.134], [2.552, 5.756, 7.912], [10.666, 10.61, 10.625], [5.702, 8.084, 6.711], [4.345, 10.307, 5.673], [8.03, 3.624, 6.351], [2.401, 7.269, 3.392], [2.892, 0.08, 8.39], [5.008, 7.907, 3.95], [3.225, 4.258, 0.625], [1.066, 8.964, 1.837], [4.227, 5.183, 2.855], [0.241, 5.303, 6.129], [4.956, 2.722, 6.21], [10.409, 6.675, 8.963]], "Sn": [[8.769, 3.403, 2.331], [4.252, 3.977, 4.55], [9.144, 6.482, 2.816], [6.629, 7.04, 5.242], [6.455, 9.986, 6.598], [10.186, 5.023, 10.206], [0.054, 8.347, 0.245], [8.533, 7.295, 8.207], [6.6, 1.03, 0.822], [0.25, 1.171, 6.238], [3.22, 8.933, 4.622], [9.223, 10.683, 9.0], [2.437, 5.741, 1.747], [4.213, 6.722, 7.248], [5.437, 6.65, 2.179], [8.332, 0.2, 4.152], [7.519, 8.786, 0.219], [1.608, 4.033, 7.281], [4.321, 9.775, 9.36], [1.434, 6.19, 4.777], [3.134, 1.046, 1.736], [3.8, 1.131, 6.92], [8.336, 3.203, 8.393]], "Zn": [[5.077, 3.679, 7.981], [2.958, 8.781, 1.498], [1.674, 7.182, 8.722], [10.592, 0.811, 1.524], [5.158, 3.736, 1.481]]}}, "structure_relaxed_by_dft": {"cubic_cell_side_angstrom": 10.712, "positions_angstrom": {"Ga": [[5.76, 9.495, 3.191], [6.529, 5.338, 9.763], [6.864, 2.677, 5.148], [1.221, 2.816, 3.24], [0.27, 9.258, 3.527], [9.701, 3.955, 5.512], [2.506, 3.248, 10.02], [1.519, 0.066, 9.613]], "O": [[6.883, 0.856, 5.486], [10.548, 2.759, 1.855], [1.383, 8.761, 9.577], [7.214, 2.842, 1.242], [7.157, 6.438, 3.378], [0.115, 2.611, 4.709], [3.909, 10.017, 2.872], [6.993, 7.309, 9.645], [3.758, 7.115, 1.062], [4.773, 1.852, 0.958], [9.05, 7.91, 1.366], [3.268, 2.966, 8.301], [9.068, 5.172, 1.251], [8.099, 1.24, 8.085], [9.197, 8.681, 9.669], [5.336, 5.498, 8.363], [6.49, 3.347, 9.262], [2.006, 1.648, 0.008], [7.112, 9.17, 4.656], [8.289, 5.247, 8.919], [8.002, 9.301, 7.691], [5.882, 10.034, 10.494], [6.293, 8.378, 1.747], [8.225, 6.689, 6.297], [6.088, 5.317, 0.844], [3.834, 7.942, 8.771], [5.376, 0.247, 7.989], [9.607, 10.618, 5.559], [3.152, 2.677, 3.262], [1.418, 0.911, 2.684], [2.703, 7.478, 5.987], [8.198, 0.041, 0.158], [2.097, 1.922, 6.251], [9.155, 4.731, 3.85], [6.741, 0.24, 2.631], [3.171, 10.189, 0.251], [10.432, 7.43, 3.984], [0.251, 0.301, 8.054], [9.613, 10.283, 2.798], [9.418, 3.135, 10.023], [8.326, 2.219, 3.888], [1.076, 4.145, 9.27], [5.957, 3.462, 3.751], [0.789, 6.321, 0.564], [2.597, 4.572, 5.493], [5.141, 5.641, 5.634], [10.409, 2.974, 7.167], [1.427, 9.803, 4.842], [1.247, 4.851, 3.128], [2.552, 5.706, 7.899], [10.633, 10.577, 10.587], [5.678, 8.065, 6.711], [4.335, 10.292, 5.666], [7.98, 3.626, 6.333], [2.385, 7.293, 3.399], [2.881, 0.044, 8.338], [4.978, 7.889, 3.949], [3.221, 4.232, 0.645], [1.059, 8.956, 1.851], [4.183, 5.205, 2.88], [0.228, 5.291, 6.122], [4.955, 2.724, 6.166], [10.384, 6.61, 8.879]], "Sn": [[8.759, 3.411, 2.312], [4.229, 3.98, 4.54], [9.117, 6.478, 2.816], [6.595, 7.034, 5.225], [6.441, 9.968, 6.583], [10.165, 4.989, 10.164], [0.06, 8.337, 0.263], [8.507, 7.248, 8.179], [6.584, 1.047, 0.762], [0.269, 1.13, 6.177], [3.201, 8.92, 4.64], [9.207, 10.629, 8.962], [2.426, 5.725, 1.731], [4.204, 6.681, 7.247], [5.412, 6.639, 2.178], [8.281, 0.216, 4.107], [7.498, 8.76, 0.218], [1.593, 4.001, 7.253], [4.306, 9.727, 9.328], [1.417, 6.19, 4.773], [3.127, 1.028, 1.735], [3.797, 1.148, 6.92], [8.321, 3.169, 8.36]], "Zn": [[5.102, 3.647, 7.959], [2.946, 8.752, 1.526], [1.661, 7.155, 8.676], [10.557, 0.838, 1.497], [5.201, 3.692, 1.58]]}}, "run_times": ["melt and quench on the learned potential PET-MAD-S 1.6 (with VASP's single points, to correct its pressure), 6 runs (99 to 101 atoms): 2,617 to 4,211 s each on 16 vCPUs (AMD EPYC).", "r²SCAN+rVV10 relaxation in VASP, 6 runs (99 to 101 atoms): 618 to 2,552 s each on 16 vCPUs (AMD EPYC, Intel Xeon).", "r²SCAN response to a field in VASP, 4 runs (99 to 101 atoms): 1,737 to 3,832 s each on 16 vCPUs (AMD EPYC, Intel Xeon).", "r²SCAN+rVV10 force constants in VASP, 4 runs (99 to 101 atoms): 1,459 to 5,167 s each on 16 vCPUs (AMD EPYC, Intel Xeon).", "r²SCAN+rVV10 elastic constants in VASP, 6 runs (99 to 101 atoms): 2,013 to 11,266 s each on 16 vCPUs (AMD EPYC).", "HSE06 levels in VASP, 4 runs (99 to 101 atoms): 241 to 380 s each on 16 vCPUs (AMD EPYC, Intel Xeon).", "r²SCAN optical spectrum in VASP, 4 runs (99 to 101 atoms): 1,276 to 2,079 s each on 16 vCPUs (AMD EPYC, Intel Xeon)."]}